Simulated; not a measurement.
{"formula": "YbB6", "space_group": "Pm-3m", "property": "sound speeds, the Debye temperature, and rough estimates of the thermal conductivity", "method": {"name": "Christoffel's equation for sound, starting from the crystal as relaxed in optB86b-vdW", "program": "VASP 6.6.1", "run_in": "optB86b-vdW", "by_quantity": ["Debye temperature, longitudinal speed of sound, transverse speed of sound: optB86b-vdW, from the elastic constants"], "in_general": "The elastic constants, from strained cells in the ground state's own method, give the speeds and the Debye temperature. Cahill's model gives the conductivity of a glass, and Slack's formula a rough one for the crystal, with no scattering calculated and the anharmonicity guessed from Poisson's ratio. In our test on 51 measured crystals, with r²SCAN's elastic constants, Slack's was typically off by a factor of 2.6, either way. The ground state's own program gives the stresses. Our own scripts fit the elastic constants to them, and apply the published formulas."}, "structure": {"cell": {"a": 4.113}, "sites": [["Yb", "1a", 0, 0, 0], ["B", "6f", 0.1998, 0.5, 0.5]], "relaxed_in": "optB86b-vdW", "starting_structure": "a calculated one from the Materials Project"}, "values": {"longitudinal_sound_speed_of_a_polycrystal_in_km/s": 6.81, "shear_sound_speed_of_a_polycrystal_in_km/s": 3.76, "Debye_mean_of_the_sound_speeds_in_km/s": 3.79, "highest_sound_speed_in_any_direction_in_km/s": 8.85, "lowest_sound_speed_in_any_direction_in_km/s": 2.49, "acoustic_impedance_of_a_polycrystal_in_MRayl": 38.7, "Debye_temperature_from_the_elastic_constants_in_K": 525, "least_lattice_thermal_conductivity_at_300_K_by_Cahill's_model_in_W/(m_K)": 1.37, "lattice_thermal_conductivity_at_300_K_by_Slack's_formula_in_W/(m_K)": null}, "notes_on_the_results": {"notes": ["Sound, from the elastic constants by VASP's optB86b-vdW: in a polycrystal 6.81 km/s lengthwise and 3.76 in shear, from a bulk modulus of 156 GPa, a shear modulus of 80.3 GPa and a density of 5.68 g/cm³. Its acoustic impedance is 38.7 MRayl.", "The three waves' speeds in km/s are 8.85, 2.49 and 2.49 along a. Over all directions they range from 2.49 to 8.85.", "Debye temperature: 525 K, from a mean speed of 3.79 km/s, which is over the single crystal's directions and weights the slowest waves most.", "Cahill's model gives 1.37 W/(m K) at 300 K for the conductivity that its lattice would have as a glass, which is roughly the least that it could have.", "In optB86b-vdW it is a metal, whose electrons carry and scatter heat, so Slack's estimate is left out."]}, "run_times": {"this_calculation": ["The learned potential PET-OMat, finite-difference Hessian to precondition DFT's relaxation, 2 runs (7 atoms): 10 to 11 s each on 4 vCPUs (Intel Xeon).", "VASP, optB86b-vdW relaxation in a fixed cell for the elastic constants, 2 runs (7 atoms, 17×17×17 k-mesh, 4 steps): 8.4 to 11 min each on 16 vCPUs.", "Together these used 5.2 vCPU-hours."]}}